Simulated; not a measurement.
{"formula": "Ti12CuZn3", "space_group": "P4/mmm", "property": "relaxed structure and formation energy", "method": {"name": "r²SCAN", "program": "dft", "known_error": "On alloys and other crystals with few anions or none in our tests, it missed measured formation enthalpies by 0.05 eV per atom and volumes by 1.5% on average. Its competing phases and elements may have used any of our builds. Put on one zero, their energies agreed within 0.13 meV per atom in nine of ten, but about one magnetic run in fifty ended in another state."}, "notes": ["A learned potential took the relaxation's first steps, and DFT finished it. No distortion of lower symmetry was looked for, except any that an order of spins or orbitals brings, so the crystal may be unstable against one.", "The hull is built from a list of measured and predicted phases of these elements, in the same method. Most of those were relaxed by a learned potential and then loosely by DFT, which in a few left the potential's cell as it was.", "In our tests the cohesive energies of 22 transition metals missed by 0.4 eV per atom on average, and a compound carries its elements' errors in proportion.", "The states at the Fermi level are averaged over about 0.1 eV.", "A label such as Ti1 counts that element's sites, in the structure's order.", "The formation energy is relative to ω-Ti (lower in r²SCAN than its usual form), fcc Cu and hcp Zn.", "Our list of phases has no other structure of this formula, so none was compared.", "r²SCAN can give a metal moments that are too large, or that the real one lacks, and can choose the wrong order."], "values": {"formation_energy_eV_per_atom": -0.075, "energy_above_hull_meV_per_atom": 48, "cohesive_energy_eV_per_atom": 4.11, "band_gap_eV": 0.0, "states_at_fermi_level_per_eV_per_atom": 1.05, "unenhanced_sommerfeld_coefficient_mJ_per_K2_per_mol_of_atoms": 2.47, "density_g_per_cm3": 5.41, "volume_Å3_per_atom": 15.99, "magnetic_order": "antiferromagnetic", "kind_of_order_is_decided_in_this_method": true, "net_moment_μB_per_formula_unit": 0.0, "dimensions_of_bonding": 3, "is_polar": false, "nearest_neighbours_Å": {"Ti–Cu": 2.8, "Ti–Ti": 2.8, "Ti–Zn": 2.83}, "neighbours": {"Ti1": "8 Ti at 2.80 Å and 4 Cu at 2.83 Å [cuboctahedron]", "Ti2, Ti3 and Ti5": "8 Ti at 2.83 to 2.84 Å and 4 Zn at 2.83 to 2.84 Å [cuboctahedron]", "Ti4": "8 Ti (2 at 2.80 and 6 at 2.83 Å), 2 Cu at 2.80 Å and 2 Zn at 2.83 Å [cuboctahedron]", "Cu": "12 Ti (8 at 2.80 and 4 at 2.83 Å) [cuboctahedron]", "Zn1 and Zn2": "12 Ti at 2.83 to 2.84 Å [cuboctahedron]"}, "shortest_distances_of_other_pairs_Å": {"Cu–Zn": 3.96}, "lowest_mixture_of_other_formulas": [{"formula": "Ti2Zn", "space_group": "I4/mmm", "share_of_atoms": 0.5, "formation_energy_eV_per_atom": -0.18, "structure_is_from": "the Materials Project"}, {"formula": "Ti8Cu3Zn", "space_group": "P4/mmm", "share_of_atoms": 0.25, "formation_energy_eV_per_atom": -0.131, "structure_is_by_analogy": true}, {"formula": "Ti", "share_of_atoms": 0.25}], "energy_above_that_mixture_meV_per_atom": 48}, "structure": {"cell": {"a": 4.006, "c": 15.94}, "sites": [["Ti", "1a", 0, 0, 0], ["Ti", "1b", 0, 0, 0.5], ["Ti", "2g", 0, 0, 0.2483], ["Ti", "4i", 0, 0.5, 0.1228], ["Ti", "4i", 0, 0.5, 0.3744], ["Cu", "1c", 0.5, 0.5, 0], ["Zn", "1d", 0.5, 0.5, 0.5], ["Zn", "2h", 0.5, 0.5, 0.2483]], "relaxed_in": "r²SCAN", "before_relaxation": {"source": "a calculated one from the Alexandria database", "space_group": "P4/mmm", "cell": {"a": 4.008, "c": 16.035}, "sites": [["Ti", "1a", 0, 0, 0], ["Ti", "1b", 0, 0, 0.5], ["Ti", "2g", 0, 0, 0.2483], ["Ti", "4i", 0, 0.5, 0.1231], ["Ti", "4i", 0, 0.5, 0.3746], ["Cu", "1c", 0.5, 0.5, 0], ["Zn", "1d", 0.5, 0.5, 0.5], ["Zn", "2h", 0.5, 0.5, 0.2486]]}}, "run_times": {"relaxation_and_ground_state": ["The learned potential PET-MAD, first guess at the structure, which DFT may not use (16 atoms): 13 s on 4 vCPUs (AMD EPYC).", "r²SCAN single point, 2 runs (16 atoms): 23 s (196 k-points, light settings) and 37 s (32 k-points, spin-polarised) on 4 vCPUs (Intel Xeon).", "r²SCAN single point, 18 runs (spin-polarised): from 21 s (16 atoms, 256 k-points, light settings) to 6.5 min (32 atoms, 100 k-points, light settings) on 16 vCPUs (Intel Xeon), summing to 38 min.", "r²SCAN relaxation, 2 runs (16 atoms, spin-polarised): 39 s (196 k-points, 4 steps) and 2.9 min (864 k-points, 5 steps) on 16 vCPUs (Intel Xeon).", "r²SCAN single point (32 atoms, 100 k-points, spin-polarised, light settings): 3.0 min on 16 vCPUs (Intel Xeon).", "r²SCAN single point with band energies (16 atoms, 864 k-points, bands at 103 k-points, spin-polarised): 2.7 min on 16 vCPUs (Intel Xeon).", "Together these used 13 vCPU-hours."]}}